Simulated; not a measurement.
{"property": "core-level binding energies and their shifts (XPS)", "surface": "bare NiAl(110)", "species": "SiH(NMe2)3 (tris(dimethylamino)silane), after a reaction on the surface. It is split into C6H18N3Si (bonded to the surface's Al and Ni) and H (bonded to the surface's Ni). Within the adsorbate 1 Si–H bond opened.", "structure_from": "r²SCAN+rVV10 in our DFT code relaxed it, after a search with a learned potential. That search was for the whole adsorbate and met this product on the way, so other products may lie lower, and the barrier to it wasn't calculated. In that functional it lies at -2.20 eV from the clean slab and the free adsorbate.", "series": ["Core levels of the products of the adsorption of the dimethylaminosilanes on bare NiAl(110), changing the number of amino groups", "Core levels of the products of the adsorption of SiH(NMe2)3 on bare silicides and aluminides, changing the compound"], "slab": "The slab was cut from the bulk crystal, with 4 atomic layers. The lowest 2 are held at the bulk's places. Here its cell has 32 Ni, 32 Al, Si, 19 H, 6 C and 3 N in all, on 0.92 nm², which makes 1.08 of the added species per nm².", "definition": "A binding energy is the energy that takes one electron out of that atom's core shell, with the other electrons relaxed and the nuclei held, as in the main line of an X-ray photoelectron spectrum (XPS). It counts from the Fermi level. For a shift from a gas, the clean face's work function is added. A shift is this line less the other, so that a positive one is a higher binding energy. Its initial-state part is the change in the depth of the shell's Kohn–Sham level without a hole, and its final-state part is the rest, which is negative where the hole is better screened. Satellites, multiplets and vibrations are left out.", "method": "Plane-wave PAW DFT in VASP 6.6.1, in r²SCAN, RPBE and PBEsol, all on that one structure, with a cutoff of 450 eV, real-space projectors, Gaussian smearing of 0.15 eV, a Γ-centred 3×3 mesh, and the Coulomb kernel cut off across the vacuum. The PAW files are Ni, Al_GW, Si_GW, H, C and N_GW. Each energy is the difference of two self-consistent total energies, with and without the hole (ΔSCF). The hole is spherical and has no spin, and the rest of the core is frozen. The runs have no spin. The electron goes to the Fermi level. Our own classical correction, for a charge and its mirror image with the calculated dipole, takes out the repulsion of the hole's periodic images. Charges are Bader's, from critic2, and count the hole's own. They're only a rough guide to a shift, since a hole makes its atom's basin swell, and the border between two atoms of one element moves easily. So a species' gain of Bader electrons overstates what the hole draws from the slab, most of all where its atom is bonded to the surface. A bond here is a distance within about 0.4 Å of the sum of two covalent radii. For H that is 0.3 Å, so a line's fragment may be named without an H that bridges to the surface.", "scale": "The calculation gives only differences, so each functional is made to match one measured line of each element, which no shift depends on: Si 2p3/2 at 107.1 eV in SiH4 gas (our estimate from the 107.3 eV that Ozaki et al., 2016 give for Si 2p, which we take for the doublet's centre); N 1s at 405.52 eV in NH3 gas (as given by Jana and Herbert, 2023); C 1s at 290.84 eV in CH4 gas (as given by Wang and Chong, 2025); Ni 2p3/2 at 852.8 eV from the Fermi level in NiAl (as given by Hsu et al., 1988); Al 2p3/2 at 72.7 eV from the Fermi level in aluminium (as given by Preobrajenski et al., 2021).", "known_errors": "Our lab check was on faces of metals, clean and with atoms or small molecules. r²SCAN missed 19 measured shifts of the substrate's own top atoms by 0.07 eV on average, or 20% of their mean size (RPBE by 0.06 eV and PBEsol by 0.06 eV), and by 0.1 at most, and had the right sign in 15 of the 15 of 0.2 eV or more. It missed 34 binding energies by 0.20 eV on average, or 0.05% (RPBE by 0.26 eV and PBEsol by 0.27 eV), and by 0.7 at most. In a change of those from one species or surface to another it missed by 0.29 eV, or 23% of the changes' mean size. That met our own marks. It had no case like this one, with such a species on this sort of substrate, so these values' errors may be larger. The scale of Al is set in a metallic crystal, and carries over to other materials less well. On such scales r²SCAN's binding energies of gases were off from measurements by -0.1 to +0.1 eV for Sn, -1.2 to -0.3 eV for Ti, -1.1 to -0.3 eV for Cr, +0.3 to +0.4 eV for Fe and +0.2 to +0.9 eV for Co (at most 0.3%), and no other element was tested. A distance between such a line and another element's has that error too, and shifts between like compounds should be surer. On the molecules by which we chose the PAW files, r²SCAN's shifts differed on average from those of all-electron PySCF, whose whole core relaxes, by 0.18 eV for Si (7%; 6 molecules; 0.11 eV in the final-state part alone), 0.04 eV for N (1%; 8 molecules; 0.02 eV in the final-state part alone), 0.05 eV for C (1%; 10 molecules; 0.03 eV in the final-state part alone), 0.08 eV for Ni (8%; 3 molecules; 0.23 eV in the final-state part alone) and 0.15 eV for Al (6%; 6 molecules; 0.09 eV in the final-state part alone). In tests on Al, Cu or Ru, a line moved by 0.02 eV on average and 0.07 at most with the holes twice as far apart, at the same coverage (6 holes, in PBEsol); by 0.01 eV on average and 0.02 at most with a finer k-mesh (6 holes, in PBEsol); by 0.04 eV on average and 0.14 at most with a cutoff of 600 eV and exact projectors (6 holes, in r²SCAN). At the top of a tall species the holes' distance moved one by 0.11 eV. No thicker slab of a metal was tested. No shift of a surface species from a free molecule was checked against measurements, and such a one also has the error of the face's vacuum level. The lines are for this coverage, and include the field of the species in the other cells. In three PBEsol tests outside metals, a quarter of the coverage moved a line by 0.14 to 0.37 eV, or 14 to 27% of the species' change to the vacuum level. A line also depends on its structure: bonds 0.02 Å shorter moved one molecule's Hf 4f by 0.22 eV.", "substrate": {"about": "Its own lines are of a hole in a supercell of 128 atoms of the bulk crystal, at the slab's calculated lattice. The scales' crystals have lattices of their own, so even a pure metal's line can differ a little from the one that sets its scale.", "binding_energy_eV": {"Ni 2p3/2": {"r²SCAN": 852.87, "RPBE": 852.87, "PBEsol": 852.87}, "Al 2p3/2": {"r²SCAN": 72.42, "RPBE": 72.48, "PBEsol": 72.46}}, "clean_face's_work_function_eV": {"r²SCAN": 4.83, "RPBE": 4.62, "PBEsol": 4.81}, "work_function_with_the_species_in_r²SCAN_eV": 3.09}, "lines": [{"line": "Si 2p3/2", "atom": "Si1", "which_is": "Si in C6H18N3Si, bonded to 3 N, and to Ni of the surface", "atoms_like_it_with_itself": 1, "bond_lengths_ang": {"N": [1.73, 1.88, 1.88], "surface Ni": [2.19]}, "height_over_the_clean_face's_outermost_heavy_atom_ang": 2.0, "binding_energy_eV": {"r²SCAN": 101.01, "RPBE": 100.99, "PBEsol": 100.99}, "shifts": [{"from": "free SiH(NMe2)3's Si bonded to H and 3 N", "eV": {"r²SCAN": -0.32, "RPBE": -0.46, "PBEsol": -0.29}, "initial-state_part_in_r²SCAN_eV": 2.33, "final-state_part_in_r²SCAN_eV": -2.65}], "in_r²SCAN": {"bader_charge_without_and_with_the_hole_e": [2.2, 1.64], "species'_gain_of_bader_electrons_with_the_hole": 1.04, "correction_for_the_hole's_images_already_included_eV": -0.02}}, {"line": "N 1s", "atom": "N2", "which_is": "N in C6H18N3Si, bonded to 2 C and Si, and to Al of the surface", "atoms_like_it_with_itself": 2, "bond_lengths_ang": {"C": [1.47, 1.48], "Si": [1.88], "surface Al": [2.14]}, "height_over_the_clean_face's_outermost_heavy_atom_ang": 2.3, "doubt": "With a hole in every cell the work function is under 2 eV, so the species probably draws too many electrons. In one such test, putting the holes twice as far apart cut those by 30%, and the line by 0.11 eV.", "binding_energy_eV": {"r²SCAN": 399.3, "RPBE": 399.29, "PBEsol": 399.42}, "shifts": [{"from": "free SiH(NMe2)3's N bonded to 2 C and Si", "eV": {"r²SCAN": 0.37, "RPBE": 0.21, "PBEsol": 0.32}, "initial-state_part_in_r²SCAN_eV": 2.75, "final-state_part_in_r²SCAN_eV": -2.38}], "in_r²SCAN": {"bader_charge_without_and_with_the_hole_e": [-1.57, -1.36], "species'_gain_of_bader_electrons_with_the_hole": 0.58, "correction_for_the_hole's_images_already_included_eV": -0.05}}, {"line": "C 1s", "atom": "C3", "which_is": "C in C6H18N3Si, bonded to 3 H and N", "atoms_like_it_with_itself": 6, "bond_lengths_ang": {"H": [1.09, 1.09, 1.09], "N": [1.48]}, "height_over_the_clean_face's_outermost_heavy_atom_ang": 3.0, "doubt": "With a hole in every cell the work function is under 2 eV, so the species probably draws too many electrons. In one such test, putting the holes twice as far apart cut those by 30%, and the line by 0.11 eV.", "binding_energy_eV": {"r²SCAN": 285.85, "RPBE": 285.83, "PBEsol": 285.79}, "shifts": [{"from": "free SiH(NMe2)3's C bonded to 3 H and N", "eV": {"r²SCAN": -0.45, "RPBE": -0.61, "PBEsol": -0.51}, "initial-state_part_in_r²SCAN_eV": 1.64, "final-state_part_in_r²SCAN_eV": -2.09}], "in_r²SCAN": {"bader_charge_without_and_with_the_hole_e": [0.26, -0.81], "species'_gain_of_bader_electrons_with_the_hole": 0.53, "range_of_the_like_atoms'_initial-state_shifts_from_this_one_eV": [-0.28, 0.21], "correction_for_the_hole's_images_already_included_eV": -0.06}}, {"line": "N 1s", "atom": "N4", "which_is": "N in C6H18N3Si, bonded to 2 C and Si", "atoms_like_it_with_itself": 1, "bond_lengths_ang": {"C": [1.44, 1.45], "Si": [1.73]}, "height_over_the_clean_face's_outermost_heavy_atom_ang": 3.4, "doubt": "With a hole in every cell the work function is under 2 eV, so the species probably draws too many electrons. In one such test, putting the holes twice as far apart cut those by 30%, and the line by 0.11 eV.", "binding_energy_eV": {"r²SCAN": 398.83, "RPBE": 398.83, "PBEsol": 398.95}, "shifts": [{"from": "free SiH(NMe2)3's N bonded to 2 C and Si", "eV": {"r²SCAN": -0.09, "RPBE": -0.25, "PBEsol": -0.15}, "initial-state_part_in_r²SCAN_eV": 1.66, "final-state_part_in_r²SCAN_eV": -1.75}], "in_r²SCAN": {"bader_charge_without_and_with_the_hole_e": [-1.55, -1.32], "species'_gain_of_bader_electrons_with_the_hole": 0.63, "correction_for_the_hole's_images_already_included_eV": -0.13}}, {"line": "Ni 2p3/2", "atom": "Ni5", "which_is": "surface Ni bonded to 6 Al and 4 Ni, and to Si of the species", "atoms_like_it_with_itself": 1, "bond_lengths_ang": {"Al": [2.43, 2.46, 2.47, 2.47, 2.53, 2.53], "Ni": [2.79, 2.8, 2.91, 3.03], "species Si": [2.19]}, "height_over_the_clean_face's_outermost_heavy_atom_ang": -0.1, "binding_energy_eV": {"r²SCAN": 853.4, "RPBE": 853.34, "PBEsol": 853.31}, "shifts": [{"from": "the substrate's own line", "eV": {"r²SCAN": 0.52, "RPBE": 0.47, "PBEsol": 0.44}, "initial-state_part_in_r²SCAN_eV": 0.47, "final-state_part_in_r²SCAN_eV": 0.05}], "in_r²SCAN": {"bader_charge_without_and_with_the_hole_e": [-1.96, -1.16], "correction_for_the_hole's_images_already_included_eV": 0.0}}, {"line": "Al 2p3/2", "atom": "Al6", "which_is": "surface Al bonded to 6 Ni and 2 Al, and to N of the species", "atoms_like_it_with_itself": 2, "bond_lengths_ang": {"Ni": [2.5, 2.52, 2.53, 2.54, 2.7, 2.72], "Al": [2.88, 2.94], "species N": [2.14]}, "height_over_the_clean_face's_outermost_heavy_atom_ang": 0.2, "binding_energy_eV": {"r²SCAN": 72.86, "RPBE": 72.9, "PBEsol": 72.87}, "shifts": [{"from": "the substrate's own line", "eV": {"r²SCAN": 0.43, "RPBE": 0.42, "PBEsol": 0.42}, "initial-state_part_in_r²SCAN_eV": 0.53, "final-state_part_in_r²SCAN_eV": -0.1}], "in_r²SCAN": {"bader_charge_without_and_with_the_hole_e": [1.75, 0.38], "correction_for_the_hole's_images_already_included_eV": 0.0}}, {"line": "Ni 2p3/2", "atom": "Ni7", "which_is": "surface Ni bonded to H, 6 Al and 4 Ni", "atoms_like_it_with_itself": 2, "bond_lengths_ang": {"H": [1.67], "Al": [2.37, 2.45, 2.49, 2.5, 2.53, 2.54], "Ni": [2.68, 2.79, 2.8, 2.91]}, "height_over_the_clean_face's_outermost_heavy_atom_ang": -0.2, "binding_energy_eV": {"r²SCAN": 852.74, "RPBE": 852.74, "PBEsol": 852.74}, "shifts": [{"from": "the substrate's own line", "eV": {"r²SCAN": -0.13, "RPBE": -0.14, "PBEsol": -0.13}, "initial-state_part_in_r²SCAN_eV": -0.17, "final-state_part_in_r²SCAN_eV": 0.04}], "in_r²SCAN": {"bader_charge_without_and_with_the_hole_e": [-1.4, -0.62], "correction_for_the_hole's_images_already_included_eV": 0.0}}], "agreement_of_the_functionals": {"shifts_whose_sign_they_agree_on": 6, "shifts_whose_sign_they_disagree_on": 0, "other_shifts_within_0.1_eV_of_zero_in_one_or_more": 1, "their_mean_span": "0.11 eV, or 32% of the shifts' mean size"}, "clean_face's_top_atoms'_binding_energies_in_r²SCAN_eV": ["Al bonded to 6 Ni and 4 Al, 0.0 Å deep: 72.25", "Ni bonded to 6 Al and 4 Ni, 0.2 Å deep: 852.50", "Al bonded to 8 Ni and 6 Al, 2.1 Å deep: 72.27", "Ni bonded to 8 Al and 6 Ni, 2.1 Å deep: 852.83"], "structure": {"about": "In Å, with z along the outward normal. The atoms with lines are numbered, and the rest of the species and the slab's nearest atoms follow.", "cell_ang": [[11.43, 0.0, 0.0], [-5.715, 8.082, 0.0], [0.0, 0.0, 22.0]], "atoms": ["Si1 0.00 0.00 0.00", "N2 0.99 -1.57 0.30", "C3 0.14 2.61 0.97", "N4 -1.13 -0.01 1.31", "Ni5 -0.48 0.00 -2.13", "Al6 1.05 1.99 -1.80", "Ni7 -3.38 0.01 -2.22", "C -2.57 0.03 1.23", "C -0.67 -0.02 2.68", "H -3.03 -0.85 1.71", "H -2.90 0.05 0.19", "H -2.98 0.93 1.72", "H 0.43 -0.04 2.72", "H -1.04 -0.90 3.22", "H -1.01 0.87 3.23", "N 0.97 1.59 0.30", "C 2.30 1.63 0.95", "H -0.88 2.60 0.59", "H 0.56 3.60 0.77", "H 0.11 2.44 2.05", "H 2.68 2.65 0.90", "H 3.00 0.99 0.43", "H 2.23 1.32 2.00", "C 0.18 -2.61 0.97", "C 2.32 -1.59 0.94", "H -0.84 -2.62 0.60", "H 0.16 -2.45 2.05", "H 0.62 -3.59 0.76", "H 2.72 -2.61 0.89", "H 3.01 -0.94 0.41", "H 2.26 -1.29 1.99", "H -4.72 -0.28 -1.25", "Al 1.05 -1.99 -1.80", "Al -4.71 0.01 -4.18", "Al -1.85 0.01 -4.14", "Al -1.87 -2.03 -2.09", "Al 1.01 0.01 -4.10", "Al -1.88 2.04 -2.09", "Al -4.70 2.11 -2.06", "Ni 2.45 4.02 -2.23", "Al -4.71 -2.10 -2.06", "Ni -0.41 4.01 -2.24", "Ni 2.55 0.01 -2.29", "Ni -6.06 0.01 -2.19", "Ni -0.39 2.00 -4.08", "Ni 2.44 2.02 -4.13", "Ni -3.29 2.02 -4.15", "Ni -0.39 -1.99 -4.09", "Ni -3.29 -2.01 -4.16", "Al -1.81 6.05 -2.09", "Al 3.91 2.04 -2.08", "Al 1.02 4.03 -4.14", "Ni -6.12 4.08 -2.24", "Ni -3.27 4.07 -2.23"]}, "run_times": ["the ground state of a slab in VASP, in PBEsol and then RPBE and then r²SCAN (93 atoms): 753 s on 16 vCPUs (AMD EPYC).", "a core hole of a slab in VASP, in PBEsol and then RPBE and then r²SCAN, 7 runs (93 atoms): 912 to 1,352 s each on 16 vCPUs (AMD EPYC, Intel Xeon)."]}